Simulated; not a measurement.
{"formula": "ZrO2", "space_group": "P4_2/nmc", "property": "point defect", "of": {"defect": "Mn on Zr's site"}, "method": {"name": "r²SCAN supercell at one k-point, searched from several starting structures in PBEsol, relaxed in VASP, given its energies by single points in our DFT code, corrected for its size, and set against HSE06's band edges, with VASP's changes of energy in a larger supercell of 144 atoms", "program": "VASP 6.6.1 for the supercells' structures, with our DFT code for their energies, our DFT code for the band edges and the permittivity, and pydefect 0.10.1 for the correction", "known_error": "Twenty-nine levels of Ti to Cu, nearly all in tetrahedral semiconductors, were 0.2 eV from measured ones on average, but both in gaps of over 3.5 eV were 0.8 too high; formation energies were 0.5 eV off for Schottky and Frenkel pairs, nearly all in halides, and a like calculation of neutral oxygen vacancies was 0.8 eV off; those tests had no larger supercell. This method failed a later check on 3d metals on a host atom's site, though it would have passed without the cases in Ge. It missed 8 of 35 measured levels, and we allowed at most a fifth. With each missed one put at a band edge, it was off by 19% of the gap on average, and a guess of mid-gap by 23%. That leaves out 10 more, which it hadn't been run for. Of the 19 in hosts other than Ge it missed 1, and was off by 10%, against that guess's 24%. All those tests but the oxygen vacancies' had VASP's energies for the supercells, and not our DFT code's. The cells weren't relaxed again in our DFT code, which would usually change the energies only slightly. A capture's relaxation and emission peak are more sensitive to that."}, "notes": ["Charges from +3 to −3 were calculated, in a supercell of 60 atoms whose images lie 9.6 Å apart. There, at one mean-value k-point, away from Γ, VASP relaxed 39 defect structures with PBEsol, and then, with r²SCAN, the best at each charge that the defect held. A relaxation stops, often at its first step in the second functional, once it is predicted to gain under 4 meV more in the first or 8 meV in the second, and that gain is counted. One that runs out of steps may have up to 50 meV left. The size correction (after Kumagai and Oba) uses a static permittivity of 18 to 75 by axis.", "Where Mn has a partly filled d or f shell, its levels are less sure, since r²SCAN misplaces such a shell.", "The remaining notes are on the crystal's structure and ground state.", "The gap in r²SCAN is typically 20 to 30% too narrow, by our tests."], "caution": "Some of these results are doubtful; see the notes after them.", "values": {"host_band_gap_eV": 5.71, "stable_charges": null, "transition_levels": [{"charges": "+3/+1", "above_valence_band_eV": null, "below_conduction_band_eV": null}, {"charges": "+1/0", "above_valence_band_eV": 1.38, "below_conduction_band_eV": 4.33}, {"charges": "0/-1", "above_valence_band_eV": 2.62, "below_conduction_band_eV": 3.08}, {"charges": "-1/-2", "above_valence_band_eV": 3.01, "below_conduction_band_eV": 2.69}], "formation_energy_with_fermi_level_at_valence_band_top_eV": {"+3": null, "+1": 0.02, "0": 1.39, "-1": 4.02, "-2": 7.03}, "formation_energy_with_fermi_level_in_mid_gap_eV": 1.16, "growth_for_these_energies": {"favours_the_defect": "most", "chemical_potentials_from_elements_at_0_K_eV": {"Mn": -3.83, "Zr": -8.95}, "in_equilibrium_with": ["solid MnO₂ from the Materials Project"]}, "unpaired_electrons": {"+3": 0, "+1": 2, "0": 3, "-1": 4, "-2": 5}, "capture_of_a_carrier": {"charge_before": -2, "captures": "hole", "zero_phonon_line_eV": 3.01, "relaxation_energy_eV": 1.21, "mean_phonon_energy_meV": 46, "huang_rhys_factor": 26.5, "classical_barrier_to_nonradiative_capture_eV": 0.67, "emission_peak_if_radiative_eV": 1.81, "emission_width_at_300_K_eV": 0.66}}, "structure": {"origin_choice": 2, "cell": {"a": 3.601, "c": 5.228}, "sites": [["Zr", "2a", 0.75, 0.25, 0.75], ["O", "4d", 0.25, 0.25, 0.0532]], "relaxed_in": "r²SCAN", "starting_structure": "a calculated one from the Materials Project"}, "ground_state": {"method": "r²SCAN", "program": "our DFT code", "energy_above_hull_meV_per_atom": 27, "magnetic_order": "none"}, "notes_on_the_results": {"notes": ["Aligned by the mean electrostatic potential, HSE06's valence-band top lies 0.73 eV below r²SCAN's, and its conduction-band bottom 0.39 eV above r²SCAN's, whose gap is 4.59 eV with the supercell's settings. Unless it is said below, a deep level stays put while those edges move, so its depth changes by that edge's shift.", "The formation energies and levels are from single points in our DFT code with r²SCAN, at the same k-point, on the structures that VASP relaxed: the perfect cell's and the defect's at charges of +3, +2, +1, 0, −1, −2 and −3. The elements' energies are our DFT code's too, as the chemical potentials are. The structures, the spins, the orbitals that decide which states count, the changes in the larger supercell and the relaxation that follows a capture are VASP's. So are r²SCAN's own gap and band edges above, and the energy by which the perfect crystal traps a carrier, which therefore compares only roughly with the energies here.", "With r²SCAN, VASP also relaxed the states that are stable or nearly so in a larger supercell, of 144 atoms whose images lie 12.7 Å apart, and corrected them likewise. That changed their energies by +0.54 eV at +2, +0.31 eV at +1, +0.01 eV at 0, 0.00 eV at −1, +0.04 eV at −2 and +0.02 eV at −3. The results include those changes, while the structures, the relaxation that follows a capture and the energy of any state that wasn't run there are the first cell's. Counting from the valence-band top, the first cell alone gave (+3/+2) at 1.10 eV; (+2/+1) at 1.19 eV; (+1/0) at 1.68 eV; (0/−1) at 2.64 eV; (−1/−2) at 2.97 eV. Not all of that is settled. A still larger cell might move (+3/+1) and (+1/0) by up to as much again, either way.", "Not every state passed its checks in the larger supercell: at a charge of +3, not every run there finished and came to rest. So that cell gives no settled energy at a charge of +3. Any figure for that charge is only rough, and takes its change from the nearest states that passed, as +0.54 eV at +3. That leaves the list of stable charges and the level (+3/+1) unsettled.", "At a charge of +3, it has 4 O at 1.63 Å, where Zr had 8 O at 2.07 to 2.40 Å (of which 4 O are now 2.71 Å away). At a charge of +1, with two unpaired electrons and 94% of the atoms' spin on one Mn, it has 4 O at 1.73 Å, where Zr had 8 O at 2.07 to 2.40 Å (of which 4 O are now 2.72 to 2.74 Å away). At a charge of 0, with three unpaired electrons and 93% of the atoms' spin on one Mn, it has 6 O at 1.86 to 2.02 Å, where Zr had 8 O at 2.07 to 2.40 Å (of which 2 O are now 3.04 Å away), and lies 0.4 Å off the site. At a charge of −1, with four unpaired electrons and 96% of the atoms' spin on one Mn, it has 6 O at 1.87 to 2.20 Å, where Zr had 8 O at 2.07 to 2.40 Å (of which 2 O are now 2.98 Å away), and lies 0.4 Å off the site. At a charge of −2, with five unpaired electrons and 95% of the atoms' spin on one Mn, it has 8 O at 2.10 to 2.59 Å, where Zr had 8 O at 2.07 to 2.40 Å.", "At a charge of −2 the defect can capture a hole from the valence-band top, which frees 3.01 eV. The atoms then move, by 4.7 amu^½ Å in mass-weighted distance, and give 1.21 eV to phonons, so the emission peaks at 1.81 eV. Of that relaxation, 0.34 eV is the correction for the cell's size, mostly for the ions' polarisation beyond it. The motion and its forces are only those within the cell. By the forces that set off that motion, the phonons' mean energy is 46 meV, and so the Huang–Rhys factor is 26. That makes the band 0.55 eV wide at half its height in the cold, and 0.66 eV at 300 K. The two states' parabolas cross 0.67 eV up, which is the classical barrier to capture without light. Any error in HSE06's gap passes into these energies. Stiff modes rule the phonons' mean energy, so the Huang–Rhys factor is a lower bound. This isn't the light of a transition within Mn's own d or f shells, which wasn't calculated. The hole is taken from its band's edge, though by this method it first traps itself in this crystal, by 0.48 eV, which would lower the zero-phonon line by as much. In our tests in GaN, this method's emission peaks were 0.15 to 0.9 eV too low.", "This method gives each carrier all of its band edge's move from r²SCAN to HSE06, or none of it, though a carrier may really take a part. Carriers that several atoms near the defect share, or that spread widely only in the larger supercell, are given none, which may leave the calculated state too low at a charge of +3 and +2. Carriers in a wide orbital are given all of it, which raises the calculated state by 0.4 eV at a charge of −3, and may be too much. So the energy at a charge of +3, +2 or −3 turns on that, and isn't settled. That leaves the same results unsettled.", "These numbers aren't settled, and are only for information. The charges that came out stable are +3, +1, 0, −1 and −2.", "O₂ is taken as no richer than at 1000 K and 1 bar, and all else is at 0 K. With the Fermi level less than 2.19 eV below the conduction-band bottom its energy is below zero, so it would form until it had pushed the Fermi level back.", "Only the nearest neighbours are listed, so longer bonds may be left out. HSE06 often makes so wide a gap too narrow, by a few tenths of an eV or, in the widest, by over 2 eV, so levels may lie further from one edge or both than is given, and one just inside the true gap may be missed. The edges' error also passes into the formation energies of charged states, and of those with a shallow or localised carrier.", "At one or more charges, the potentials at the distant atoms, on which the correction for the supercell's size is aligned, disagree among themselves. So that correction is unusually uncertain there, and the values that it's likeliest to spoil aren't given.", "The remaining notes are on the crystal's structure and ground state.", "The crystal lies 27 meV per atom above another structure of this formula, a measured one (COD 2300296) in space group P2_1/c."]}, "run_times": {"this_property": ["Our DFT code, r²SCAN single point, 9 runs: from 6 s (6 atoms, 150 k-points) to 38 s (60 atoms, 1 k-point, spin-polarised) on 4 vCPUs (Intel Xeon), summing to 3.7 min.", "Our DFT code, HSE06 single point with band energies (6 atoms, 72 k-points, bands at 4 k-points): 11 s on 16 vCPUs (AMD EPYC).", "Our DFT code, r²SCAN single point with band energies (6 atoms, 256 k-points, bands at 4 k-points): 9 s on 4 vCPUs (Intel Xeon).", "Our DFT code, r²SCAN DFPT Γ-point phonons, permittivity and Born charges with their ground state (6 atoms, 150 k-points, further k-points of its own for the field's response): 19 s on 4 vCPUs (AMD EPYC).", "pydefect, finite-size charge corrections, 46 runs: 2 to 3 s each on 4 vCPUs, summing to 97 s.", "Its runs, timed or not, include those on the perfect crystal, and any on an element, but not those behind its hull of competing phases."]}}